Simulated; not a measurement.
{"material": "Pm-3m NbIr₃(111) on C2/m NbTe₂(20-1)", "family": "joints between two conductors", "design": {"substrate": "NbTe2", "film": "NbIr3", "fit": 1}, "method": "One abrupt interface between two stoichiometric slabs in vacuum, at 0 K, with the film strained to the substrate. Indices are on the axes of each space group's standard setting. Each crystal was relaxed beforehand in r²SCAN+rVV10 in VASP. The learned potential PET-MAD ranked its faces and endings, and with D3 chose the arrangement, and but for magnetic metals and some other magnets set the film's thinning and inner displacements and each slab's far face, which DFT holds as they are. r²SCAN+rVV10 in our DFT code (PAW, 480 eV, dipole correction) relaxed up to 6 Å on each side of the interface, and the same atoms of each slab alone, for up to three pairs of endings. The values are those of the pair with the highest work of separation less the cost of its two cuts, which is the potential's less what the bare slabs gain in DFT.", "check_against_measurements": {"summary": "The works were compared with published values for 30 pairs. The 6 pairs of solid elements, whose values rest on estimated surface energies, were 0.27 J/m² off (root mean square), but the 24 of a metal on a carbide, nitride or boride, mostly measured as liquid drops and then raised by 28% (the median by which the solid metals' calculated surface energies exceed their liquids' measured surface tensions), were 1.3 J/m² too high on average, and their differences hardly beat predicting none (1.15 against 1.26 J/m²). The work functions of 41 faces, nearly all of elements, were 0.31 eV off, and 0.11 eV too low on average. Works between other compounds, and the distance, are unchecked. About a fifth of the library was added after this comparison: most of its magnets, ordered alloys and semimetals, every crystal of over 24 atoms, and those with Pr, Nd or a noble gas.", "properties": {"work of separation": {"bar": "missed, with an error in a change of 1.18 J/m², against a bar of 0.45 and 1.44 for predicting no change", "least_change_taken_as_resolved": "1.45 J/m²"}, "contact potential": {"bar": "missed, with an error in a change of 0.41 eV, against a bar of 0.30 and 0.82 for predicting no change", "least_change_taken_as_resolved": "0.45 eV"}}}, "warnings": ["Nothing tests how far the two crystals would react in time, or whether this interface could be grown. Other faces, endings or oxygen contents can give very different values."], "substrate": {"formula": "NbTe2", "space_group": "C2/m", "lattice_lengths_A": [14.805, 3.678, 9.427], "face": "(20-1)", "cells_in_the_ending": 1, "outer_planes_before_relaxing": "Te₂, Te at 0.6 Å, Nb₃ at 2.0 Å", "on_the_relaxed_bare_face": "each element's outermost atom lies at a depth of 0.0 Å for Te and 1.9 Å for Nb", "bare_work_function_eV": 5.04}, "film": {"formula": "NbIr3", "space_group": "Pm-3m", "lattice_lengths_A": [3.888, 3.888, 3.888], "face": "(111)", "cells_in_the_ending": 1, "outer_planes_before_relaxing": "NbIr₃, NbIr₃ at 2.2 Å", "on_the_relaxed_bare_face": "each element's outermost atom lies at a depth of 0.0 Å for Ir and 0.0 Å for Nb", "note": "The lattice lengths are the unstrained crystal's, and the bare levels the strained film's.", "bare_work_function_eV": 5.31}, "fit": "4 cells of NbIr₃(111) on 3 of NbTe₂(20-1), with [1-10] along [010], in 107.4 Å² and 150 atoms; the film is strained by +2.2% and +0.4% in the plane and −0.4% along its normal", "values": {"work_of_separation_J_per_m2": 1.84, "shortest_distance_across_A": 2.61, "contact_potential_eV": 0.28}, "standard_errors": {}, "definitions": {"work_of_separation_J_per_m2": "The energy to part the interface into two relaxed slabs, with the film still strained.", "shortest_distance_across_A": "The shortest distance between an atom of the substrate and one of the film.", "contact_potential_eV": "The film's work function less the substrate's, on the bare faces that join."}, "search": ["the learned potential PET-MAD, with D3's dispersion, relaxed 32 placings, and has a work of separation of 1.99 J/m² for this one", "NbTe₂ ends, before relaxing and in one cell of its face, in Te₂, Te at 0.6 Å, Nb₃ at 2.0 Å", "NbIr₃ ends, before relaxing and in one cell of its face, in NbIr₃, NbIr₃ at 2.2 Å"], "other_endings": [], "bonding": "shortest distance across 2.61 Å (Ir–Te, the film's atom first); contacts within 1.17 times their covalent radii and 0.7 Å of both atoms' shortest: Ir–Te 11.2 per nm² at 2.61–2.93 Å, Nb–Te 6.5 per nm² at 2.93–3.36 Å", "structure": {"cell_A": [[-11.035, 0.0, 0.0], [-5.517, -9.736, 0.0], [0.0, 0.0, 38.4]], "symbols": "Te Te Te Nb Nb Nb Te Te Te Te Te Te Nb Nb Nb Te Te Te Te Te Te Nb Nb Nb Te Te Te Te Te Te Nb Nb Nb Te Te Te Te Te Te Nb Nb Nb Te Te Te Te Te Te Nb Nb Nb Te Te Te Nb Ir Ir Ir Nb Ir Ir Ir Nb Ir Ir Ir Nb Ir Ir Ir Nb Ir Ir Ir Nb Ir Ir Ir Nb Ir Ir Ir Nb Ir Ir Ir Nb Ir Ir Ir Nb Ir Ir Ir Nb Ir Ir Ir Nb Ir Ir Ir Nb Ir Ir Ir Nb Ir Ir Ir Nb Ir Ir Ir Nb Ir Ir Ir Nb Ir Ir Ir Nb Ir Ir Ir Nb Ir Ir Ir Nb Ir Ir Ir Nb Ir Ir Ir Nb Ir Ir Ir Nb Ir Ir Ir Nb Ir Ir Ir", "substrate_atoms": 54, "positions_from_the_learned_potential_A": [[-9.2, -1.14, 7.17], [-11.04, -4.24, 7.2], [-9.2, -7.59, 7.69], [-11.03, -0.47, 9.08], [-9.2, -3.24, 9.13], [-11.04, -6.01, 9.2], [-11.04, -8.62, 10.56], [-11.04, -2.27, 11.05], [-9.2, -5.33, 11.11], [-9.28, -7.68, 13.86], [-9.17, -1.0, 13.94], [-10.99, -4.43, 14.48], [-11.01, -6.99, 15.91], [-12.83, -9.7, 15.85], [-9.26, -2.79, 15.95], [-9.14, -5.36, 17.52], [-11.06, -8.78, 17.9], [-10.97, -2.01, 17.97], [-5.52, -1.14, 7.17], [-7.36, -4.24, 7.2], [-5.52, -7.59, 7.69], [-7.35, -0.47, 9.08], [-5.52, -3.24, 9.13], [-7.36, -6.01, 9.2], [-7.36, -8.62, 10.56], [-7.36, -2.27, 11.05], [-5.52, -5.33, 11.11], [-5.51, -7.61, 13.99], [-5.53, -0.94, 13.85], [-7.46, -4.38, 14.37], [-7.54, -6.94, 15.77], [-9.35, -9.67, 15.87], [-5.62, -2.81, 15.75], [-5.52, -5.38, 17.17], [-7.35, -8.69, 17.76], [-7.31, -2.15, 17.73], [-1.84, -1.14, 7.17], [-3.68, -4.24, 7.2], [-12.88, -7.59, 7.69], [-3.68, -0.47, 9.08], [-1.85, -3.24, 9.13], [-3.68, -6.01, 9.2], [-14.72, -8.62, 10.56], [-3.68, -2.27, 11.05], [-12.88, -5.33, 11.11], [-12.77, -7.66, 13.86], [-1.83, -0.94, 14.05], [-3.57, -4.3, 14.44], [-14.53, -6.9, 15.75], [-10.91, -0.02, 15.87], [-1.61, -2.8, 15.95], [-12.89, -5.35, 17.48], [-14.69, -8.62, 17.77], [-3.72, -2.22, 17.62], [-10.92, -8.46, 31.23], [-3.99, -6.04, 31.22], [-12.33, -6.04, 31.23], [-13.68, -8.41, 31.23], [-13.69, -6.84, 29.11], [-9.55, -9.27, 29.07], [-12.3, -9.27, 29.07], [-10.93, -6.85, 29.07], [-10.93, -5.23, 26.82], [-12.3, -7.66, 26.82], [-9.55, -7.66, 26.82], [-13.68, -5.23, 26.82], [-10.92, -8.48, 24.65], [-4.04, -6.04, 24.6], [-12.3, -6.05, 24.6], [-13.68, -8.49, 24.6], [-13.69, -6.85, 22.33], [-9.54, -9.32, 22.38], [-12.31, -9.31, 22.38], [-10.93, -6.85, 22.37], [-10.92, -5.28, 20.16], [-12.31, -7.67, 20.24], [-15.07, -7.69, 20.2], [-13.67, -5.26, 20.12], [-5.4, -8.46, 31.23], [-9.51, -6.04, 31.22], [-6.82, -6.04, 31.23], [-8.17, -8.41, 31.23], [-8.17, -6.84, 29.11], [-15.06, -9.27, 29.07], [-6.79, -9.27, 29.07], [-5.41, -6.85, 29.07], [-5.41, -5.23, 26.82], [-6.79, -7.66, 26.82], [-15.06, -7.66, 26.82], [-8.17, -5.23, 26.82], [-5.41, -8.47, 24.63], [-9.55, -6.05, 24.6], [-6.78, -6.05, 24.6], [-8.16, -8.49, 24.6], [-8.16, -6.85, 22.33], [-15.06, -9.3, 22.36], [-6.79, -9.3, 22.35], [-5.41, -6.85, 22.34], [-5.41, -5.27, 20.1], [-6.78, -7.69, 20.19], [-9.52, -7.68, 20.24], [-8.18, -5.26, 20.13], [-2.64, -3.59, 31.23], [-6.75, -1.17, 31.22], [-4.06, -1.17, 31.23], [-5.41, -3.54, 31.23], [-5.41, -1.97, 29.11], [-12.31, -4.41, 29.07], [-4.03, -4.41, 29.07], [-2.65, -1.98, 29.07], [-2.65, -0.36, 26.82], [-4.03, -2.8, 26.82], [-12.31, -2.8, 26.82], [-5.41, -0.36, 26.82], [-2.65, -3.62, 24.63], [-6.79, -1.18, 24.6], [-4.02, -1.18, 24.6], [-5.41, -3.63, 24.6], [-5.4, -2.02, 22.34], [-12.31, -4.45, 22.33], [-4.03, -4.45, 22.31], [-2.65, -2.01, 22.36], [-2.66, -0.38, 20.22], [-4.02, -2.82, 20.16], [-6.79, -2.83, 20.19], [-5.4, -0.37, 20.24], [-8.16, -3.59, 31.23], [-1.23, -1.17, 31.22], [-9.57, -1.17, 31.23], [-10.92, -3.54, 31.23], [-10.93, -1.97, 29.11], [-6.79, -4.41, 29.07], [-9.54, -4.41, 29.07], [-8.17, -1.98, 29.07], [-8.17, -0.36, 26.82], [-9.55, -2.8, 26.82], [-6.79, -2.8, 26.82], [-10.93, -0.36, 26.82], [-8.16, -3.62, 24.63], [-1.27, -1.18, 24.6], [-9.54, -1.18, 24.6], [-10.92, -3.63, 24.59], [-10.93, -2.01, 22.33], [-6.78, -4.45, 22.32], [-9.54, -4.45, 22.33], [-8.16, -2.0, 22.36], [-8.15, -0.38, 20.22], [-9.56, -2.82, 20.21], [-12.3, -2.83, 20.2], [-10.92, -0.42, 20.23]], "relaxed_positions_A": [[-9.2, -1.14, 7.17], [-11.04, -4.24, 7.2], [-9.2, -7.59, 7.69], [-11.03, -0.47, 9.08], [-9.2, -3.24, 9.13], [-11.04, -6.01, 9.2], [-11.04, -8.62, 10.56], [-11.04, -2.27, 11.05], [-9.2, -5.33, 11.11], [-9.26, -7.69, 13.88], [-9.14, -1.04, 13.93], [-11.0, -4.46, 14.49], [-11.03, -6.98, 15.89], [-12.82, -9.72, 15.87], [-9.24, -2.82, 15.94], [-9.08, -5.37, 17.49], [-11.04, -8.75, 17.93], [-10.98, -2.05, 17.97], [-5.52, -1.14, 7.17], [-7.36, -4.24, 7.2], [-5.52, -7.59, 7.69], [-7.35, -0.47, 9.08], [-5.52, -3.24, 9.13], [-7.36, -6.01, 9.2], [-7.36, -8.62, 10.56], [-7.36, -2.27, 11.05], [-5.52, -5.33, 11.11], [-5.48, -7.71, 13.87], [-5.52, -0.98, 13.84], [-7.41, -4.38, 14.35], [-7.4, -6.95, 15.71], [-9.37, -9.69, 15.87], [-5.54, -2.83, 15.76], [-5.5, -5.37, 17.19], [-7.32, -8.66, 17.73], [-7.28, -2.17, 17.73], [-1.84, -1.14, 7.17], [-3.68, -4.24, 7.2], [-12.88, -7.59, 7.69], [-3.68, -0.47, 9.08], [-1.85, -3.24, 9.13], [-3.68, -6.01, 9.2], [-14.72, -8.62, 10.56], [-3.68, -2.27, 11.05], [-12.88, -5.33, 11.11], [-12.79, -7.7, 13.86], [-1.83, -0.97, 14.05], [-3.58, -4.34, 14.36], [-14.61, -6.92, 15.7], [-10.86, -0.07, 15.86], [-1.67, -2.81, 15.95], [-12.93, -5.37, 17.48], [-14.7, -8.61, 17.75], [-3.71, -2.19, 17.68], [-10.93, -8.48, 31.25], [-4.0, -6.06, 31.24], [-12.34, -6.06, 31.24], [-13.69, -8.43, 31.25], [-13.7, -6.86, 29.13], [-9.56, -9.3, 29.08], [-12.31, -9.3, 29.08], [-10.94, -6.87, 29.08], [-10.94, -5.25, 26.83], [-12.31, -7.69, 26.84], [-9.56, -7.69, 26.83], [-13.69, -5.25, 26.83], [-10.94, -8.51, 24.67], [-4.05, -6.07, 24.6], [-12.32, -6.07, 24.61], [-13.7, -8.51, 24.61], [-13.7, -6.88, 22.31], [-9.54, -9.33, 22.41], [-12.33, -9.33, 22.41], [-10.94, -6.86, 22.39], [-10.94, -5.32, 20.19], [-12.32, -7.72, 20.25], [-15.09, -7.74, 20.21], [-13.67, -5.28, 20.14], [-5.41, -8.48, 31.25], [-9.52, -6.06, 31.24], [-6.83, -6.06, 31.24], [-8.18, -8.43, 31.25], [-8.18, -6.86, 29.13], [-15.07, -9.3, 29.08], [-6.8, -9.3, 29.08], [-5.42, -6.87, 29.08], [-5.42, -5.25, 26.83], [-6.8, -7.69, 26.84], [-15.07, -7.69, 26.83], [-8.18, -5.25, 26.83], [-5.42, -8.5, 24.65], [-9.56, -6.07, 24.61], [-6.8, -6.07, 24.61], [-8.18, -8.5, 24.61], [-8.18, -6.88, 22.3], [-15.07, -9.35, 22.39], [-6.81, -9.34, 22.38], [-5.42, -6.87, 22.34], [-5.43, -5.29, 20.12], [-6.8, -7.74, 20.2], [-9.56, -7.72, 20.25], [-8.21, -5.28, 20.14], [-2.65, -3.62, 31.25], [-6.76, -1.19, 31.24], [-4.07, -1.2, 31.24], [-5.42, -3.56, 31.25], [-5.42, -2.0, 29.13], [-12.32, -4.43, 29.08], [-4.04, -4.43, 29.08], [-2.66, -2.0, 29.08], [-2.66, -0.38, 26.83], [-4.04, -2.82, 26.84], [-12.32, -2.82, 26.83], [-5.42, -0.38, 26.83], [-2.67, -3.65, 24.64], [-6.8, -1.21, 24.61], [-4.04, -1.21, 24.61], [-5.42, -3.65, 24.6], [-5.42, -2.04, 22.33], [-12.3, -4.47, 22.36], [-4.06, -4.48, 22.32], [-2.66, -2.01, 22.38], [-2.69, -0.4, 20.24], [-4.02, -2.84, 20.2], [-6.82, -2.84, 20.21], [-5.43, -0.4, 20.27], [-8.17, -3.62, 31.25], [-1.24, -1.19, 31.24], [-9.58, -1.2, 31.24], [-10.93, -3.56, 31.25], [-10.94, -2.0, 29.13], [-6.8, -4.43, 29.08], [-9.55, -4.43, 29.08], [-8.18, -2.0, 29.08], [-8.18, -0.38, 26.83], [-9.56, -2.82, 26.84], [-6.8, -2.82, 26.83], [-10.94, -0.38, 26.83], [-8.18, -3.64, 24.65], [-1.28, -1.21, 24.61], [-9.56, -1.21, 24.61], [-10.94, -3.64, 24.6], [-10.94, -2.03, 22.32], [-6.79, -4.48, 22.33], [-9.57, -4.47, 22.36], [-8.19, -2.01, 22.38], [-8.17, -0.4, 20.24], [-9.58, -2.84, 20.21], [-12.31, -2.84, 20.22], [-10.94, -0.45, 20.21]], "largest_force_eV_per_A": 0.079}, "run_times": ["structure search with the learned potential PET-MAD and D3 (150 atoms): 216 s on 16 vCPUs (Intel Xeon).", "r²SCAN+rVV10 relaxation of a slab in our DFT code, 3 runs (54 to 150 atoms): 66 to 506 s each on 16 vCPUs (AMD EPYC, Intel Xeon).", "r²SCAN+rVV10 single point of a slab in our DFT code (150 atoms): 239 s on 60 vCPUs (Intel Xeon).", "r²SCAN+rVV10 single point of a slab in our DFT code, 2 runs (54 to 96 atoms): 60 to 114 s each on 16 vCPUs (AMD EPYC, Intel Xeon)."]}